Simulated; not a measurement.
{"formula": "Sr2CuPdO4", "space_group": "P4/mmm", "property": "magnetic ordering temperature, exchange couplings and magnons", "method": {"name": "r²SCAN linear response, with a classical Monte Carlo", "program": "The DFT code and UppASD 6.0.2", "known_error": "On insulators it came within a fifth of the measured ordering temperature for 10 of 16 in our first test, but within a quarter for only 3 of 11 in a second, where it gave 0.5 to 5 times the measured one."}, "notes": ["These values belong to the calculated collinear order, which may well not be the real one, and another order would have others.", "The spins are turned slightly, with all the electrons free to relax, and the energy is mapped on E = −Σ J e·e over pairs of unit vectors, so a positive J favours parallel spins.", "The response is on a k-mesh of 512 points, with 172 empty bands and a smearing of 0.1 eV.", "The response leaves out the U with which the crystal was relaxed.", "The Curie–Weiss temperature is much rougher than an ordering temperature, and can have the wrong sign where couplings compete.", "The remaining notes are on the crystal's structure and ground state.", "In our tests on ten oxides and oxychlorides of divalent Cu, the gap in r²SCAN with a U missed measured ones by 0.4 eV on average, and was from 1.0 too narrow to 0.4 too wide.", "r²SCAN+U can choose the wrong magnetic order, or give one to a crystal that really has none.", "Where Cu is beyond divalent, the gap and the moments can be false: r²SCAN with a U gave both to LaCuO₃, whose films are paramagnetic metals (Wang et al., arXiv:2504.07369, 2025)."], "caution": "Some of these results are doubtful; see the notes after them.", "values": {"neel_temperature_K": null}, "structure": {"cell": {"a": 5.628, "c": 3.442}, "sites": [["Sr", "2e", 0, 0.5, 0.5], ["Cu", "1a", 0, 0, 0], ["Pd", "1c", 0.5, 0.5, 0], ["O", "4j", 0.2431, 0.2431, 0]], "relaxed_in": "r²SCAN+U (U = 3 eV on Cu)", "starting_structure": "a calculated one, made by putting other elements into a structure from the Materials Project or the Crystallography Open Database and relaxing it with the learned potential PET-OMat"}, "ground_state": {"method": "r²SCAN+U", "program": "dft", "energy_above_hull_meV_per_atom": 39, "magnetic_order": "antiferromagnetic"}, "notes_on_the_results": {"notes": ["Since this calculation closes the gap, none of the figures below is given as a value.", "In this calculation it is a metal, although the ground state has a gap, so what follows are a metal's couplings and may be far from the insulator's. Its spins are Cu 0.77 μB, with what they induce around them.", "The chief couplings in meV, each with the first atom's number of such neighbours and how their spins lie: Cu–Cu −6.39 (2 at 3.44 Å, parallel), −6.08 (2 at 5.63 Å, parallel), −2.38 (2 at 5.63 Å, opposed), +0.42 (4 at 6.60 Å, parallel), −0.01 (4 at 6.60 Å, opposed), −6.96 (4 at 7.96 Å, opposed), −0.18 (8 at 8.67 Å, opposed), −1.79 (2 at 11.26 Å, parallel), +0.72 (2 at 11.26 Å, parallel). They are chosen by strength, number and nearness, and the strongest left out is Cu–Cu +0.83 (4 at 11.76 Å, parallel), 0.00 (12 at 11.76 Å, 33% opposed).", "All of one atom's couplings add up to: Cu +10.1 meV. In such a sum each counts as positive where it favours this order. The model fades them out between 7 and 14 Å, and each sum is of the faded ones, though the chief couplings are given whole. Pairs that the crystal's symmetry relates have different couplings in this order, which no Heisenberg model on a rigid lattice would give. The couplings are therefore averaged, and then add up to: Cu +15.2 meV. In the model, parallel spins lie 35 meV per spin above this order, with the structure held.", "Cooled in UppASD, the model ends in another collinear order, 11 meV per spin below this order. That gain is 58.5% of the cooled state's energy. In that state the Cu–Cu pairs at 3.44 Å that are parallel in this order have a mean cosine of −1.00, and the Cu–Cu pairs at 8.67 Å that are opposed in this order have a mean cosine of +1.00. That is for the averaged couplings. With those that were calculated, a small turn lowers this order's energy markedly, so a canted state or another order may lie lower.", "In a classical Monte Carlo (UppASD) the cooled state orders at 96 K, against 142 K in mean field. That state isn't the collinear order that was calculated. Couplings from small turns may not hold so far from the calculated order, so they suggest only that turning some spins would lower it. Moments this small change their size as they turn, which the model leaves out, so the temperatures may be wrong by a factor of two or more. The Curie–Weiss temperature is −215 K."]}, "run_times": {"this_property": ["r²SCAN single point (16 atoms, 64 k-points, spin-polarised, light settings): 28 s on 4 vCPUs (AMD EPYC).", "r²SCAN single point with exchange couplings (16 atoms, 512 k-points, spin-polarised): 23 min on 16 vCPUs (AMD EPYC).", "UppASD, classical Heisenberg Monte Carlo temperature scan with the model's ground state (2 spins and 108 couplings per cell, supercells of some thousands of spins): 35 s on 16 vCPUs (AMD EPYC).", "Together these used 6.3 vCPU-hours."]}}